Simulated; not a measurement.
{"formula": "TlZrS2F", "space_group": "P2_1/m", "property": "effective masses", "method": {"name": "r²SCAN without spin–orbit coupling or phonons, as the bare bands' conductivity masses, averaged over each edge's carriers at 300 K", "program": "The DFT code and BoltzTraP2 26.3.1", "known_error": "In our tests against HSE06 with spin–orbit coupling, r²SCAN's mean masses were 8% off for the electrons of 12 semiconductors and 13% off for the holes of nine, which were mostly too light."}, "notes": ["A carrier's mass is the harmonic mean over directions.", "The distance to the next band is the least at one k-point, among the states within 0.1 eV of the edge.", "Spin–orbit coupling on its heavy atoms can change the masses markedly.", "Coordinates of k are in the reciprocal axes of the conventional cell.", "The remaining notes are on the crystal's structure and ground state.", "The gap in r²SCAN is typically 20 to 30% too narrow, by our tests."], "values": {"electron_mass_mₑ": 0.96, "electron_masses_by_direction_mₑ": {"along b": 0.4, "at 3° from c": 1.7, "at 3° from the normal to the bc plane": 23}, "electron_density_of_states_mass_mₑ": 2.0, "effective_density_of_conduction_states_at_300_K_per_cm3": 7e+19, "conduction_bottom_at": "zone-boundary point k = (0.5, 0, −0.5)", "distance_to_the_next_conduction_band_eV": 0.27, "hole_mass_mₑ": 0.66, "hole_masses_by_direction_mₑ": {"along c": 0.29, "along b": 1.0, "normal to the bc plane": 9.5}, "hole_density_of_states_mass_mₑ": 1.3, "effective_density_of_valence_states_at_300_K_per_cm3": 3.5e+19, "valence_top_at": "zone-boundary point k = (0.5, 0, −0.5)", "distance_to_the_next_valence_band_eV": 0.46}, "structure": {"cell": {"a": 7.87, "b": 3.725, "c": 8.613, "beta": 108.28}, "sites": [["Tl", "2e", 0.2193, 0.25, 0.3027], ["Zr", "2e", 0.3287, 0.25, 0.82], ["S", "2e", 0.6471, 0.25, 0.3704], ["S", "2e", 0.6765, 0.25, 0.9672], ["F", "2e", 0.0637, 0.25, 0.7524]], "relaxed_in": "r²SCAN", "starting_structure": "a calculated one from the Alexandria database"}, "ground_state": {"method": "r²SCAN", "program": "dft", "energy_above_hull_meV_per_atom": 20, "magnetic_order": "none"}, "run_times": {"this_property": ["r²SCAN single point with band energies (10 atoms, 36 k-points, bands at 65 k-points): 20 s on 4 vCPUs (Intel Xeon).", "r²SCAN single point with band energies, 5 runs (10 atoms, 36 k-points): from 4 s (bands at 178 k-points) to 24 s (bands at 320 k-points) on 16 vCPUs, summing to 67 s.", "BoltzTraP2, band interpolation and Boltzmann transport (10 atoms, 3 bands, 662 irreducible k-points): 21 s on 4 vCPUs (AMD EPYC).", "Together these used 21 vCPU-minutes."]}}